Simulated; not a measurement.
{"material": "amorphous InLaO₃ on GaN", "family": "amorphous insulators on GaN and silicon carbide", "design": {"channel": "GaN", "host": "La", "guest": "In", "share": 0.5, "nitrogen": 0}, "what": "one periodic stack of amorphous InLaO₃ and GaN(0001), with two interfaces", "formula": "Ga120In21La21H18N120O72", "method": "Quenched from the melt with the learned potential PET-MAD, and partly relaxed in r²SCAN with the channel's inner planes held. The barriers use this stack's line-up, HSE06 edges for the channel, and dielectric-dependent PBE0 edges for the vibrating glass. The channel is two mirrored halves, whose backs are capped with hydrogen and face each other across a gap.", "check_against_measurements": {"summary": "Barriers for holes were compared with 18 photoemission values from three groups, mostly of simple oxides on GaN. A change of insulator within one group's values was 0.63 eV off, against 1.03 eV for predicting no change, but among the metal oxides alone it was hardly better than predicting no change. Barriers for electrons failed the same check (1.6 eV off, no better than no change), and oxynitrides, the interface's own dipole and the other properties are unchecked.", "properties": {"barrier for holes": {"bar": "missed, with an error in a change of 0.63 eV, where 0.5 was allowed and predicting no change gives 1.03", "least_change_taken_as_resolved": "0.65 eV"}}, "failed": {"barrier for electrons": "an error in a change of 1.63 eV, against a bar of 0.50 and 1.60 for predicting no change"}}, "known_limit": "Against 12 measured cases on GaN and SiC, ten of this method's conduction edges were within about 0.8 eV, as often high as low. MgO's was about 3 eV too low, and that of an oxide of Al and Ti 1.5 eV too high. So a change in the barrier for electrons between insulators was no better than predicting none.", "caveats": ["By our own rule, a cell is partly crystallised if its cations' strongest Bragg peak is over half a perfect crystal's. Glassy ones have 0.15 to 0.4 of it, and some lie between.", "The hybrid's gaps of these glasses can miss those of real films by about 2 eV either way. Silica's is 9.9 eV against a measured 8.9 (Afanas'ev and Stesmans, 2000), and MgO's barriers on GaN are 2.3 eV for holes and 0.1 for electrons, against a measured 1.2 and 2.8 (Supardan and colleagues, 2019)."], "against_photoemission": "This very pair wasn't compared. In the check's La₂O₃ on GaN, the barrier for holes is 0.97 eV below one group's measured value. This design may miss by another amount.", "quench_ps": 13.8, "partly_crystallised": false, "strongest_bragg_peak_of_the_cations": 0.485, "barriers_ev": {"electrons": -0.013, "holes": 0.694}, "r2scan_gap_at_one_k_point_ev": 2.315, "largest_force_left_ev_angstrom": 0.062, "structure_from_learned_potential": {"lattice_angstrom": [[9.567, 5.524, 0.0], [-9.567, 5.524, 0.0], [0.0, 0.0, 46.921]], "sites_fractional": [["Ga", 0.9963, 0.4983, 0.5974], ["Ga", 0.1637, 0.8296, 0.5987], ["Ga", 0.0019, 0.9991, 0.5994], ["Ga", 0.1675, 0.3302, 0.597], ["Ga", 0.3275, 0.6582, 0.6002], ["Ga", 0.3331, 0.1672, 0.5992], ["Ga", 0.5007, 0.5023, 0.5957], ["Ga", 0.663, 0.8305, 0.6], ["Ga", 0.4917, 0.9886, 0.5973], ["Ga", 0.6656, 0.3333, 0.5892], ["Ga", 0.8299, 0.6673, 0.5989], ["Ga", 0.832, 0.1672, 0.6002], ["N", 0.164, 0.6646, 0.5846], ["N", 0.3291, 0.9987, 0.585], ["N", 0.1672, 0.1629, 0.584], ["N", 0.3321, 0.4975, 0.5835], ["N", 0.496, 0.8251, 0.5846], ["N", 0.4969, 0.3308, 0.5834], ["N", 0.6678, 0.6691, 0.5839], ["N", 0.8323, 0.9997, 0.5863], ["N", 0.6626, 0.1626, 0.5849], ["N", 0.831, 0.5019, 0.5832], ["N", 0.9979, 0.8308, 0.5848], ["N", 0.9979, 0.3312, 0.5848], ["Ga", 0.1674, 0.6672, 0.543], ["Ga", 0.3322, 0.9998, 0.5431], ["Ga", 0.1664, 0.1656, 0.5427], ["Ga", 0.3326, 0.5003, 0.5424], ["Ga", 0.4995, 0.8308, 0.5431], ["Ga", 0.4971, 0.3326, 0.5414], ["Ga", 0.6676, 0.668, 0.5426], ["Ga", 0.8333, 0.9996, 0.5438], ["Ga", 0.6665, 0.1638, 0.542], ["Ga", 0.8354, 0.5029, 0.5414], ["Ga", 0.0001, 0.8335, 0.5431], ["Ga", 0.9997, 0.3327, 0.543], ["N", 0.0, 0.5, 0.529], ["N", 0.1667, 0.8333, 0.529], ["N", 0.0, 0.0, 0.529], ["N", 0.1667, 0.3333, 0.529], ["N", 0.3333, 0.6667, 0.529], ["N", 0.3333, 0.1667, 0.529], ["N", 0.5, 0.5, 0.529], ["N", 0.6667, 0.8333, 0.529], ["N", 0.5, 0.0, 0.529], ["N", 0.6667, 0.3333, 0.529], ["N", 0.8333, 0.6667, 0.529], ["N", 0.8333, 0.1667, 0.529], ["Ga", 0.0, 0.5, 0.4873], ["Ga", 0.1667, 0.8333, 0.4873], ["Ga", 0.0, 0.0, 0.4873], ["Ga", 0.1667, 0.3333, 0.4873], ["Ga", 0.3333, 0.6667, 0.4873], ["Ga", 0.3333, 0.1667, 0.4873], ["Ga", 0.5, 0.5, 0.4873], ["Ga", 0.6667, 0.8333, 0.4873], ["Ga", 0.5, 0.0, 0.4873], ["Ga", 0.6667, 0.3333, 0.4873], ["Ga", 0.8333, 0.6667, 0.4873], ["Ga", 0.8333, 0.1667, 0.4873], ["N", 0.1667, 0.6667, 0.4736], ["N", 0.3333, 1.0, 0.4736], ["N", 0.1667, 0.1667, 0.4736], ["N", 0.3333, 0.5, 0.4736], ["N", 0.5, 0.8333, 0.4736], ["N", 0.5, 0.3333, 0.4736], ["N", 0.6667, 0.6667, 0.4736], ["N", 0.8333, 1.0, 0.4736], ["N", 0.6667, 0.1667, 0.4736], ["N", 0.8333, 0.5, 0.4736], ["N", 0.0, 0.8333, 0.4736], ["N", 1.0, 0.3333, 0.4736], ["Ga", 0.1667, 0.6667, 0.4319], ["Ga", 0.3333, 1.0, 0.4319], ["Ga", 0.1667, 0.1667, 0.4319], ["Ga", 0.3333, 0.5, 0.4319], ["Ga", 0.5, 0.8333, 0.4319], ["Ga", 0.5, 0.3333, 0.4319], ["Ga", 0.6667, 0.6667, 0.4319], ["Ga", 0.8333, 1.0, 0.4319], ["Ga", 0.6667, 0.1667, 0.4319], ["Ga", 0.8333, 0.5, 0.4319], ["Ga", 0.0, 0.8333, 0.4319], ["Ga", 1.0, 0.3333, 0.4319], ["N", 0.0, 0.5, 0.4183], ["N", 0.1667, 0.8333, 0.4183], ["N", 0.0, 0.0, 0.4183], ["N", 0.1667, 0.3333, 0.4183], ["N", 0.3333, 0.6667, 0.4183], ["N", 0.3333, 0.1667, 0.4183], ["N", 0.5, 0.5, 0.4183], ["N", 0.6667, 0.8333, 0.4183], ["N", 0.5, 0.0, 0.4183], ["N", 0.6667, 0.3333, 0.4183], ["N", 0.8333, 0.6667, 0.4183], ["N", 0.8333, 0.1667, 0.4183], ["Ga", 0.0, 0.5, 0.3766], ["Ga", 0.1667, 0.8333, 0.3766], ["Ga", 0.0, 0.0, 0.3766], ["Ga", 0.1667, 0.3333, 0.3766], ["Ga", 0.3333, 0.6667, 0.3766], ["Ga", 0.3333, 0.1667, 0.3766], ["Ga", 0.5, 0.5, 0.3766], ["Ga", 0.6667, 0.8333, 0.3766], ["Ga", 0.5, 0.0, 0.3766], ["Ga", 0.6667, 0.3333, 0.3766], ["Ga", 0.8333, 0.6667, 0.3766], ["Ga", 0.8333, 0.1667, 0.3766], ["N", 0.1667, 0.6667, 0.3629], ["N", 0.3333, 1.0, 0.3629], ["N", 0.1667, 0.1667, 0.3629], ["N", 0.3333, 0.5, 0.3629], ["N", 0.5, 0.8333, 0.3629], ["N", 0.5, 0.3333, 0.3629], ["N", 0.6667, 0.6667, 0.3629], ["N", 0.8333, 1.0, 0.3629], ["N", 0.6667, 0.1667, 0.3629], ["N", 0.8333, 0.5, 0.3629], ["N", 0.0, 0.8333, 0.3629], ["N", 1.0, 0.3333, 0.3629], ["H", 0.3333, 1.0, 0.3412], ["H", 0.1667, 0.1667, 0.3412], ["H", 0.3333, 0.5, 0.3412], ["H", 0.5, 0.8333, 0.3412], ["H", 0.6667, 0.6667, 0.3412], ["H", 0.6667, 0.1667, 0.3412], ["H", 0.8333, 0.5, 0.3412], ["H", 0.0, 0.8333, 0.3412], ["H", 1.0, 0.3333, 0.3412], ["Ga", 0.0034, 0.4999, 0.9993], ["Ga", 0.1693, 0.834, 0.9988], ["Ga", 0.0056, 0.0027, 0.9979], ["Ga", 0.1672, 0.3314, 0.9994], ["Ga", 0.3358, 0.6665, 0.9989], ["Ga", 0.3353, 0.1692, 0.0003], ["Ga", 0.5014, 0.4966, 0.0085], ["Ga", 0.6654, 0.8311, 0.9995], ["Ga", 0.5002, 0.9986, 0.9998], ["Ga", 0.6728, 0.3338, 0.0011], ["Ga", 0.8355, 0.6671, 0.9992], ["Ga", 0.8329, 0.1638, 0.0001], ["N", 0.1688, 0.6663, 0.0129], ["N", 0.3341, 0.0008, 0.0132], ["N", 0.1678, 0.1672, 0.0138], ["N", 0.3339, 0.4983, 0.0137], ["N", 0.4998, 0.8318, 0.0138], ["N", 0.5053, 0.3323, 0.0153], ["N", 0.6687, 0.666, 0.0138], ["N", 0.8355, 0.9971, 0.0126], ["N", 0.6678, 0.1648, 0.0141], ["N", 0.839, 0.5031, 0.0135], ["N", 0.0015, 0.8342, 0.0127], ["N", 0.0005, 0.3325, 0.0131], ["Ga", 0.1668, 0.6669, 0.0548], ["Ga", 0.3333, 0.9996, 0.0549], ["Ga", 0.1663, 0.1662, 0.0551], ["Ga", 0.3312, 0.4999, 0.056], ["Ga", 0.4999, 0.8333, 0.0551], ["Ga", 0.5005, 0.331, 0.0568], ["Ga", 0.6693, 0.669, 0.0561], ["Ga", 0.8344, 0.9999, 0.0547], ["Ga", 0.6668, 0.1658, 0.0554], ["Ga", 0.8347, 0.5008, 0.0551], ["Ga", 0.0008, 0.8341, 0.0546], ["Ga", 0.9998, 0.3332, 0.055], ["N", 0.0, 0.5, 0.069], ["N", 0.1667, 0.8333, 0.069], ["N", 0.0, 0.0, 0.069], ["N", 0.1667, 0.3333, 0.069], ["N", 0.3333, 0.6667, 0.069], ["N", 0.3333, 0.1667, 0.069], ["N", 0.5, 0.5, 0.069], ["N", 0.6667, 0.8333, 0.069], ["N", 0.5, 0.0, 0.069], ["N", 0.6667, 0.3333, 0.069], ["N", 0.8333, 0.6667, 0.069], ["N", 0.8333, 0.1667, 0.069], ["Ga", 0.0, 0.5, 0.1107], ["Ga", 0.1667, 0.8333, 0.1107], ["Ga", 0.0, 0.0, 0.1107], ["Ga", 0.1667, 0.3333, 0.1107], ["Ga", 0.3333, 0.6667, 0.1107], ["Ga", 0.3333, 0.1667, 0.1107], ["Ga", 0.5, 0.5, 0.1107], ["Ga", 0.6667, 0.8333, 0.1107], ["Ga", 0.5, 0.0, 0.1107], ["Ga", 0.6667, 0.3333, 0.1107], ["Ga", 0.8333, 0.6667, 0.1107], ["Ga", 0.8333, 0.1667, 0.1107], ["N", 0.1667, 0.6667, 0.1243], ["N", 0.3333, 1.0, 0.1243], ["N", 0.1667, 0.1667, 0.1243], ["N", 0.3333, 0.5, 0.1243], ["N", 0.5, 0.8333, 0.1243], ["N", 0.5, 0.3333, 0.1243], ["N", 0.6667, 0.6667, 0.1243], ["N", 0.8333, 1.0, 0.1243], ["N", 0.6667, 0.1667, 0.1243], ["N", 0.8333, 0.5, 0.1243], ["N", 0.0, 0.8333, 0.1243], ["N", 1.0, 0.3333, 0.1243], ["Ga", 0.1667, 0.6667, 0.1661], ["Ga", 0.3333, 1.0, 0.1661], ["Ga", 0.1667, 0.1667, 0.1661], ["Ga", 0.3333, 0.5, 0.1661], ["Ga", 0.5, 0.8333, 0.1661], ["Ga", 0.5, 0.3333, 0.1661], ["Ga", 0.6667, 0.6667, 0.1661], ["Ga", 0.8333, 1.0, 0.1661], ["Ga", 0.6667, 0.1667, 0.1661], ["Ga", 0.8333, 0.5, 0.1661], ["Ga", 0.0, 0.8333, 0.1661], ["Ga", 1.0, 0.3333, 0.1661], ["N", 0.0, 0.5, 0.1797], ["N", 0.1667, 0.8333, 0.1797], ["N", 0.0, 0.0, 0.1797], ["N", 0.1667, 0.3333, 0.1797], ["N", 0.3333, 0.6667, 0.1797], ["N", 0.3333, 0.1667, 0.1797], ["N", 0.5, 0.5, 0.1797], ["N", 0.6667, 0.8333, 0.1797], ["N", 0.5, 0.0, 0.1797], ["N", 0.6667, 0.3333, 0.1797], ["N", 0.8333, 0.6667, 0.1797], ["N", 0.8333, 0.1667, 0.1797], ["Ga", 0.0, 0.5, 0.2214], ["Ga", 0.1667, 0.8333, 0.2214], ["Ga", 0.0, 0.0, 0.2214], ["Ga", 0.1667, 0.3333, 0.2214], ["Ga", 0.3333, 0.6667, 0.2214], ["Ga", 0.3333, 0.1667, 0.2214], ["Ga", 0.5, 0.5, 0.2214], ["Ga", 0.6667, 0.8333, 0.2214], ["Ga", 0.5, 0.0, 0.2214], ["Ga", 0.6667, 0.3333, 0.2214], ["Ga", 0.8333, 0.6667, 0.2214], ["Ga", 0.8333, 0.1667, 0.2214], ["N", 0.1667, 0.6667, 0.2351], ["N", 0.3333, 1.0, 0.2351], ["N", 0.1667, 0.1667, 0.2351], ["N", 0.3333, 0.5, 0.2351], ["N", 0.5, 0.8333, 0.2351], ["N", 0.5, 0.3333, 0.2351], ["N", 0.6667, 0.6667, 0.2351], ["N", 0.8333, 1.0, 0.2351], ["N", 0.6667, 0.1667, 0.2351], ["N", 0.8333, 0.5, 0.2351], ["N", 0.0, 0.8333, 0.2351], ["N", 1.0, 0.3333, 0.2351], ["H", 0.3333, 1.0, 0.2568], ["H", 0.1667, 0.1667, 0.2568], ["H", 0.3333, 0.5, 0.2568], ["H", 0.5, 0.8333, 0.2568], ["H", 0.6667, 0.6667, 0.2568], ["H", 0.6667, 0.1667, 0.2568], ["H", 0.8333, 0.5, 0.2568], ["H", 0.0, 0.8333, 0.2568], ["H", 1.0, 0.3333, 0.2568], ["O", 0.0164, 0.9997, 0.6387], ["O", 0.9308, 0.2078, 0.6988], ["O", 0.3407, 0.9933, 0.6849], ["O", 0.5443, 0.5437, 0.7545], ["O", 0.3421, 0.72, 0.9048], ["O", 0.467, 0.9965, 0.7543], ["La", 0.7074, 0.1785, 0.7392], ["In", 0.2125, 0.2034, 0.9342], ["O", 0.193, 0.5071, 0.7478], ["La", 0.367, 0.7915, 0.6721], ["O", 0.4264, 0.069, 0.8545], ["O", 0.0363, 0.0154, 0.9585], ["In", 0.8322, 0.5023, 0.9372], ["O", 0.2981, 0.8483, 0.8063], ["O", 0.0048, 0.4936, 0.9583], ["O", 0.6635, 0.8219, 0.6396], ["O", 0.525, 0.3441, 0.8172], ["In", 0.1702, 0.6565, 0.8329], ["O", 0.1514, 0.8005, 0.7423], ["La", 0.7805, 0.4406, 0.7962], ["La", 0.4864, 0.6381, 0.9265], ["O", 0.2528, 0.2377, 0.8538], ["O", 0.8471, 0.6336, 0.7568], ["In", 0.1862, 0.6794, 0.9351], ["La", 0.5028, 0.3266, 0.8675], ["In", 0.9602, 0.8161, 0.723], ["O", 0.3285, 0.6471, 0.9602], ["La", 0.5266, 0.6343, 0.8258], ["O", 0.298, 0.6253, 0.6381], ["O", 0.3022, 0.4166, 0.8021], ["In", 0.3558, 0.3674, 0.6593], ["O", 0.336, 0.6382, 0.8479], ["O", 0.3637, 0.2154, 0.9629], ["O", 0.5866, 0.3026, 0.7633], ["O", 0.6846, 0.3426, 0.9625], ["O", 0.3109, 0.286, 0.7401], ["O", 0.6665, 0.8633, 0.9024], ["O", 0.6002, 0.8057, 0.7738], ["O", 0.8685, 0.4085, 0.7419], ["La", 0.8438, 0.0119, 0.6677], ["La", 0.1781, 0.9916, 0.8667], ["In", 0.7349, 0.7237, 0.7721], ["O", 0.9449, 0.9104, 0.7608], ["O", 0.9981, 0.4074, 0.8989], ["O", 0.8592, 0.1266, 0.8542], ["La", 0.4758, 0.0971, 0.8047], ["O", 0.0585, 0.7491, 0.8459], ["In", 0.6624, 0.986, 0.9391], ["O", 0.8001, 0.0398, 0.7477], ["O", 0.8286, 0.1549, 0.9603], ["O", 0.1623, 0.3307, 0.9603], ["O", 0.354, 0.1847, 0.6398], ["O", 0.5739, 0.2393, 0.7056], ["In", 0.1859, 0.0063, 0.6607], ["La", 0.0619, 0.834, 0.7941], ["O", 0.6256, 0.9948, 0.6925], ["La", 0.5032, 0.9026, 0.8716], ["In", 0.3713, 0.4986, 0.7242], ["O", 0.6445, 0.8119, 0.9608], ["In", 0.8671, 0.3121, 0.8637], ["O", 0.6428, 0.0985, 0.9038], ["La", 0.7993, 0.0279, 0.8038], ["O", 0.0018, 0.6713, 0.9132], ["O", 0.2743, 0.1047, 0.7866], ["O", 0.5217, 0.4964, 0.634], ["O", 0.8276, 0.6643, 0.6385], ["In", 0.8684, 0.0094, 0.8877], ["O", 0.0391, 0.1824, 0.9076], ["La", 0.3434, 0.0835, 0.729], ["O", 0.1735, 0.3144, 0.6354], ["La", 0.5918, 0.1519, 0.6631], ["O", 0.8978, 0.6347, 0.6988], ["O", 0.6171, 0.871, 0.8343], ["O", 0.688, 0.4279, 0.9039], ["La", 0.6765, 0.4696, 0.7229], ["O", 0.9552, 0.4825, 0.6354], ["O", 0.4343, 0.7152, 0.7178], ["In", 0.9973, 0.836, 0.9374], ["O", 0.1284, 0.6124, 0.6884], ["O", 0.5892, 0.5695, 0.8657], ["O", 0.0693, 0.5896, 0.7909], ["O", 0.7697, 0.6653, 0.8126], ["O", 0.7719, 0.4139, 0.8475], ["La", 0.2001, 0.4051, 0.8747], ["O", 0.0914, 0.0099, 0.7017], ["In", 0.9914, 0.3069, 0.9372], ["La", 0.5145, 0.1824, 0.9316], ["O", 0.3489, 0.409, 0.9094], ["O", 0.2324, 0.3688, 0.6927], ["O", 0.1572, 0.8231, 0.639], ["O", 0.0538, 0.4233, 0.8359], ["O", 0.4766, 0.9664, 0.6356], ["In", 0.6624, 0.6574, 0.662], ["O", 0.5227, 0.5018, 0.6904], ["O", 0.0298, 0.2125, 0.7854], ["O", 0.5061, 0.0046, 0.9607], ["O", 0.763, 0.7998, 0.7012], ["O", 0.7239, 0.1877, 0.7956], ["In", 0.1712, 0.1872, 0.8125], ["O", 0.9531, 0.879, 0.8936], ["O", 0.8169, 0.1724, 0.6392], ["O", 0.1653, 0.8278, 0.9593], ["O", 0.8287, 0.6683, 0.9596], ["In", 0.4301, 0.3503, 0.7781], ["La", 0.0599, 0.3887, 0.6657], ["In", 0.9909, 0.6522, 0.6596], ["O", 0.2975, 0.1132, 0.9062], ["In", 0.1166, 0.4258, 0.7904], ["O", 0.0276, 0.9845, 0.8256], ["La", 0.051, 0.1721, 0.7341], ["In", 0.0481, 0.5833, 0.7304], ["La", 0.3471, 0.7644, 0.7647], ["La", 0.833, 0.6359, 0.8702], ["In", 0.6429, 0.865, 0.726]]}, "structure_after_r2scan": {"lattice_angstrom": [[9.567, 5.524, 0.0], [-9.567, 5.524, 0.0], [0.0, 0.0, 46.921]], "sites_fractional": [["Ga", 0.9964, 0.4994, 0.5975], ["Ga", 0.1644, 0.831, 0.599], ["Ga", 0.0022, 0.9998, 0.5995], ["Ga", 0.1675, 0.331, 0.5971], ["Ga", 0.3285, 0.6592, 0.6003], ["Ga", 0.3335, 0.169, 0.5993], ["Ga", 0.5015, 0.5038, 0.5958], ["Ga", 0.6638, 0.8322, 0.5999], ["Ga", 0.492, 0.9899, 0.5976], ["Ga", 0.6664, 0.3347, 0.5893], ["Ga", 0.8301, 0.6684, 0.5989], ["Ga", 0.833, 0.1687, 0.6002], ["N", 0.165, 0.6659, 0.5848], ["N", 0.3296, 0.0001, 0.585], ["N", 0.1674, 0.1639, 0.584], ["N", 0.3325, 0.4983, 0.5835], ["N", 0.4965, 0.8266, 0.5846], ["N", 0.4976, 0.3323, 0.5834], ["N", 0.6684, 0.6706, 0.5838], ["N", 0.8332, 0.0011, 0.5861], ["N", 0.663, 0.1636, 0.5849], ["N", 0.8316, 0.5033, 0.5832], ["N", 0.9986, 0.8317, 0.5849], ["N", 0.9984, 0.3328, 0.5847], ["Ga", 0.1676, 0.6673, 0.5433], ["Ga", 0.3321, 0.9999, 0.5432], ["Ga", 0.1664, 0.1658, 0.5429], ["Ga", 0.3326, 0.5005, 0.5426], ["Ga", 0.4995, 0.831, 0.5433], ["Ga", 0.4971, 0.3328, 0.5416], ["Ga", 0.6678, 0.6684, 0.5427], ["Ga", 0.8335, 0.9997, 0.544], ["Ga", 0.6665, 0.1638, 0.5422], ["Ga", 0.8356, 0.5032, 0.5416], ["Ga", 0.0002, 0.8337, 0.5433], ["Ga", 0.9999, 0.333, 0.5431], ["N", 0.0, 0.5, 0.529], ["N", 0.1667, 0.8333, 0.529], ["N", 0.0, 0.0, 0.529], ["N", 0.1667, 0.3333, 0.529], ["N", 0.3333, 0.6667, 0.529], ["N", 0.3333, 0.1667, 0.529], ["N", 0.5, 0.5, 0.529], ["N", 0.6667, 0.8333, 0.529], ["N", 0.5, 0.0, 0.529], ["N", 0.6667, 0.3333, 0.529], ["N", 0.8333, 0.6667, 0.529], ["N", 0.8333, 0.1667, 0.529], ["Ga", 0.0, 0.5, 0.4873], ["Ga", 0.1667, 0.8333, 0.4873], ["Ga", 0.0, 0.0, 0.4873], ["Ga", 0.1667, 0.3333, 0.4873], ["Ga", 0.3333, 0.6667, 0.4873], ["Ga", 0.3333, 0.1667, 0.4873], ["Ga", 0.5, 0.5, 0.4873], ["Ga", 0.6667, 0.8333, 0.4873], ["Ga", 0.5, 0.0, 0.4873], ["Ga", 0.6667, 0.3333, 0.4873], ["Ga", 0.8333, 0.6667, 0.4873], ["Ga", 0.8333, 0.1667, 0.4873], ["N", 0.1667, 0.6667, 0.4736], ["N", 0.3333, 1.0, 0.4736], ["N", 0.1667, 0.1667, 0.4736], ["N", 0.3333, 0.5, 0.4736], ["N", 0.5, 0.8333, 0.4736], ["N", 0.5, 0.3333, 0.4736], ["N", 0.6667, 0.6667, 0.4736], ["N", 0.8333, 1.0, 0.4736], ["N", 0.6667, 0.1667, 0.4736], ["N", 0.8333, 0.5, 0.4736], ["N", 0.0, 0.8333, 0.4736], ["N", 1.0, 0.3333, 0.4736], ["Ga", 0.1667, 0.6667, 0.4319], ["Ga", 0.3333, 1.0, 0.4319], ["Ga", 0.1667, 0.1667, 0.4319], ["Ga", 0.3333, 0.5, 0.4319], ["Ga", 0.5, 0.8333, 0.4319], ["Ga", 0.5, 0.3333, 0.4319], ["Ga", 0.6667, 0.6667, 0.4319], ["Ga", 0.8333, 1.0, 0.4319], ["Ga", 0.6667, 0.1667, 0.4319], ["Ga", 0.8333, 0.5, 0.4319], ["Ga", 0.0, 0.8333, 0.4319], ["Ga", 1.0, 0.3333, 0.4319], ["N", 0.0, 0.5, 0.4183], ["N", 0.1667, 0.8333, 0.4183], ["N", 0.0, 0.0, 0.4183], ["N", 0.1667, 0.3333, 0.4183], ["N", 0.3333, 0.6667, 0.4183], ["N", 0.3333, 0.1667, 0.4183], ["N", 0.5, 0.5, 0.4183], ["N", 0.6667, 0.8333, 0.4183], ["N", 0.5, 0.0, 0.4183], ["N", 0.6667, 0.3333, 0.4183], ["N", 0.8333, 0.6667, 0.4183], ["N", 0.8333, 0.1667, 0.4183], ["Ga", 0.0, 0.5, 0.3766], ["Ga", 0.1667, 0.8333, 0.3766], ["Ga", 0.0, 0.0, 0.3766], ["Ga", 0.1667, 0.3333, 0.3766], ["Ga", 0.3333, 0.6667, 0.3766], ["Ga", 0.3333, 0.1667, 0.3766], ["Ga", 0.5, 0.5, 0.3766], ["Ga", 0.6667, 0.8333, 0.3766], ["Ga", 0.5, 0.0, 0.3766], ["Ga", 0.6667, 0.3333, 0.3766], ["Ga", 0.8333, 0.6667, 0.3766], ["Ga", 0.8333, 0.1667, 0.3766], ["N", 0.1667, 0.6667, 0.3629], ["N", 0.3333, 1.0, 0.3629], ["N", 0.1667, 0.1667, 0.3629], ["N", 0.3333, 0.5, 0.3629], ["N", 0.5, 0.8333, 0.3629], ["N", 0.5, 0.3333, 0.3629], ["N", 0.6667, 0.6667, 0.3629], ["N", 0.8333, 1.0, 0.3629], ["N", 0.6667, 0.1667, 0.3629], ["N", 0.8333, 0.5, 0.3629], ["N", 0.0, 0.8333, 0.3629], ["N", 1.0, 0.3333, 0.3629], ["H", 0.3333, 1.0, 0.3412], ["H", 0.1667, 0.1667, 0.3412], ["H", 0.3333, 0.5, 0.3412], ["H", 0.5, 0.8333, 0.3412], ["H", 0.6667, 0.6667, 0.3412], ["H", 0.6667, 0.1667, 0.3412], ["H", 0.8333, 0.5, 0.3412], ["H", 0.0, 0.8333, 0.3412], ["H", 1.0, 0.3333, 0.3412], ["Ga", 0.0031, 0.5023, 0.9991], ["Ga", 0.1693, 0.836, 0.9986], ["Ga", 0.0058, 0.005, 0.9978], ["Ga", 0.1662, 0.3334, 0.9996], ["Ga", 0.3362, 0.6693, 0.9985], ["Ga", 0.3347, 0.1715, 0.0004], ["Ga", 0.5009, 0.4976, 0.008], ["Ga", 0.6653, 0.8335, 0.9994], ["Ga", 0.4995, 0.0014, 0.9999], ["Ga", 0.6732, 0.3367, 0.0007], ["Ga", 0.836, 0.6699, 0.9991], ["Ga", 0.8328, 0.1662, 1.0], ["N", 0.169, 0.6683, 0.0129], ["N", 0.3333, 0.0029, 0.0133], ["N", 0.1676, 0.1695, 0.014], ["N", 0.334, 0.5005, 0.0136], ["N", 0.4999, 0.8345, 0.0138], ["N", 0.5057, 0.3341, 0.0153], ["N", 0.6684, 0.6678, 0.0137], ["N", 0.8357, 0.9995, 0.0126], ["N", 0.6681, 0.1676, 0.0141], ["N", 0.8391, 0.5056, 0.0135], ["N", 0.0021, 0.8366, 0.0127], ["N", 0.9999, 0.3348, 0.0132], ["Ga", 0.1668, 0.6672, 0.0546], ["Ga", 0.3331, 0.9999, 0.0548], ["Ga", 0.1661, 0.1665, 0.0551], ["Ga", 0.3312, 0.5002, 0.0558], ["Ga", 0.4997, 0.8336, 0.0549], ["Ga", 0.5007, 0.3314, 0.0565], ["Ga", 0.6692, 0.6691, 0.0559], ["Ga", 0.8344, 0.0003, 0.0545], ["Ga", 0.6668, 0.1663, 0.0552], ["Ga", 0.8348, 0.5012, 0.055], ["Ga", 0.001, 0.8345, 0.0544], ["Ga", 0.9995, 0.3336, 0.0549], ["N", 0.0, 0.5, 0.069], ["N", 0.1667, 0.8333, 0.069], ["N", 0.0, 0.0, 0.069], ["N", 0.1667, 0.3333, 0.069], ["N", 0.3333, 0.6667, 0.069], ["N", 0.3333, 0.1667, 0.069], ["N", 0.5, 0.5, 0.069], ["N", 0.6667, 0.8333, 0.069], ["N", 0.5, 0.0, 0.069], ["N", 0.6667, 0.3333, 0.069], ["N", 0.8333, 0.6667, 0.069], ["N", 0.8333, 0.1667, 0.069], ["Ga", 0.0, 0.5, 0.1107], ["Ga", 0.1667, 0.8333, 0.1107], ["Ga", 0.0, 0.0, 0.1107], ["Ga", 0.1667, 0.3333, 0.1107], ["Ga", 0.3333, 0.6667, 0.1107], ["Ga", 0.3333, 0.1667, 0.1107], ["Ga", 0.5, 0.5, 0.1107], ["Ga", 0.6667, 0.8333, 0.1107], ["Ga", 0.5, 0.0, 0.1107], ["Ga", 0.6667, 0.3333, 0.1107], ["Ga", 0.8333, 0.6667, 0.1107], ["Ga", 0.8333, 0.1667, 0.1107], ["N", 0.1667, 0.6667, 0.1243], ["N", 0.3333, 1.0, 0.1243], ["N", 0.1667, 0.1667, 0.1243], ["N", 0.3333, 0.5, 0.1243], ["N", 0.5, 0.8333, 0.1243], ["N", 0.5, 0.3333, 0.1243], ["N", 0.6667, 0.6667, 0.1243], ["N", 0.8333, 1.0, 0.1243], ["N", 0.6667, 0.1667, 0.1243], ["N", 0.8333, 0.5, 0.1243], ["N", 0.0, 0.8333, 0.1243], ["N", 1.0, 0.3333, 0.1243], ["Ga", 0.1667, 0.6667, 0.1661], ["Ga", 0.3333, 1.0, 0.1661], ["Ga", 0.1667, 0.1667, 0.1661], ["Ga", 0.3333, 0.5, 0.1661], ["Ga", 0.5, 0.8333, 0.1661], ["Ga", 0.5, 0.3333, 0.1661], ["Ga", 0.6667, 0.6667, 0.1661], ["Ga", 0.8333, 1.0, 0.1661], ["Ga", 0.6667, 0.1667, 0.1661], ["Ga", 0.8333, 0.5, 0.1661], ["Ga", 0.0, 0.8333, 0.1661], ["Ga", 1.0, 0.3333, 0.1661], ["N", 0.0, 0.5, 0.1797], ["N", 0.1667, 0.8333, 0.1797], ["N", 0.0, 0.0, 0.1797], ["N", 0.1667, 0.3333, 0.1797], ["N", 0.3333, 0.6667, 0.1797], ["N", 0.3333, 0.1667, 0.1797], ["N", 0.5, 0.5, 0.1797], ["N", 0.6667, 0.8333, 0.1797], ["N", 0.5, 0.0, 0.1797], ["N", 0.6667, 0.3333, 0.1797], ["N", 0.8333, 0.6667, 0.1797], ["N", 0.8333, 0.1667, 0.1797], ["Ga", 0.0, 0.5, 0.2214], ["Ga", 0.1667, 0.8333, 0.2214], ["Ga", 0.0, 0.0, 0.2214], ["Ga", 0.1667, 0.3333, 0.2214], ["Ga", 0.3333, 0.6667, 0.2214], ["Ga", 0.3333, 0.1667, 0.2214], ["Ga", 0.5, 0.5, 0.2214], ["Ga", 0.6667, 0.8333, 0.2214], ["Ga", 0.5, 0.0, 0.2214], ["Ga", 0.6667, 0.3333, 0.2214], ["Ga", 0.8333, 0.6667, 0.2214], ["Ga", 0.8333, 0.1667, 0.2214], ["N", 0.1667, 0.6667, 0.2351], ["N", 0.3333, 1.0, 0.2351], ["N", 0.1667, 0.1667, 0.2351], ["N", 0.3333, 0.5, 0.2351], ["N", 0.5, 0.8333, 0.2351], ["N", 0.5, 0.3333, 0.2351], ["N", 0.6667, 0.6667, 0.2351], ["N", 0.8333, 1.0, 0.2351], ["N", 0.6667, 0.1667, 0.2351], ["N", 0.8333, 0.5, 0.2351], ["N", 0.0, 0.8333, 0.2351], ["N", 1.0, 0.3333, 0.2351], ["H", 0.3333, 1.0, 0.2568], ["H", 0.1667, 0.1667, 0.2568], ["H", 0.3333, 0.5, 0.2568], ["H", 0.5, 0.8333, 0.2568], ["H", 0.6667, 0.6667, 0.2568], ["H", 0.6667, 0.1667, 0.2568], ["H", 0.8333, 0.5, 0.2568], ["H", 0.0, 0.8333, 0.2568], ["H", 1.0, 0.3333, 0.2568], ["O", 0.0163, 0.001, 0.6387], ["O", 0.9303, 0.2129, 0.6992], ["O", 0.3424, 0.9994, 0.685], ["O", 0.5462, 0.5546, 0.7545], ["O", 0.3329, 0.7022, 0.9037], ["O", 0.4689, 0.0072, 0.7544], ["La", 0.71, 0.1883, 0.7396], ["In", 0.2111, 0.2105, 0.9343], ["O", 0.1952, 0.5214, 0.7482], ["La", 0.3654, 0.7947, 0.6724], ["O", 0.4231, 0.0769, 0.8546], ["O", 0.0381, 0.0198, 0.9588], ["In", 0.8327, 0.5091, 0.9364], ["O", 0.2933, 0.8597, 0.8058], ["O", 0.0031, 0.4974, 0.9584], ["O", 0.667, 0.828, 0.6394], ["O", 0.5296, 0.3597, 0.8169], ["In", 0.1668, 0.6685, 0.8325], ["O", 0.1529, 0.811, 0.742], ["La", 0.7824, 0.4524, 0.7957], ["La", 0.4924, 0.6444, 0.926], ["O", 0.2552, 0.2569, 0.8543], ["O", 0.8496, 0.6463, 0.7566], ["In", 0.1832, 0.6785, 0.9348], ["La", 0.5027, 0.3396, 0.8671], ["In", 0.9628, 0.8233, 0.7229], ["O", 0.3305, 0.6534, 0.96], ["La", 0.5259, 0.6464, 0.8248], ["O", 0.3037, 0.6298, 0.6384], ["O", 0.305, 0.4316, 0.8016], ["In", 0.3564, 0.3743, 0.6593], ["O", 0.3382, 0.6574, 0.8461], ["O", 0.3626, 0.2223, 0.9634], ["O", 0.5845, 0.3115, 0.7626], ["O", 0.6836, 0.3502, 0.9622], ["O", 0.3106, 0.2952, 0.74], ["O", 0.6657, 0.8726, 0.9024], ["O", 0.5998, 0.8139, 0.7751], ["O", 0.8698, 0.419, 0.743], ["La", 0.8457, 0.0164, 0.668], ["La", 0.1755, 0.0052, 0.8666], ["In", 0.7367, 0.7358, 0.7717], ["O", 0.9498, 0.9246, 0.7601], ["O", 0.9982, 0.4174, 0.8993], ["O", 0.854, 0.1368, 0.8545], ["La", 0.4748, 0.1068, 0.8049], ["O", 0.0592, 0.764, 0.8462], ["In", 0.6593, 0.9912, 0.9392], ["O", 0.7975, 0.0447, 0.7482], ["O", 0.8267, 0.1586, 0.9604], ["O", 0.1568, 0.3324, 0.9608], ["O", 0.3545, 0.1895, 0.6396], ["O", 0.5798, 0.2505, 0.7049], ["In", 0.1878, 0.0113, 0.6608], ["La", 0.0615, 0.8483, 0.7941], ["O", 0.6255, 0.9989, 0.6924], ["La", 0.4972, 0.9069, 0.8714], ["In", 0.3705, 0.5071, 0.7244], ["O", 0.6452, 0.8179, 0.9609], ["In", 0.8736, 0.3278, 0.863], ["O", 0.6313, 0.0998, 0.9046], ["La", 0.7991, 0.0396, 0.8045], ["O", 0.0028, 0.679, 0.9129], ["O", 0.2752, 0.1196, 0.7874], ["O", 0.5222, 0.5028, 0.6339], ["O", 0.8268, 0.665, 0.6385], ["In", 0.8676, 0.0196, 0.8874], ["O", 0.0381, 0.1907, 0.9076], ["La", 0.3457, 0.0936, 0.7291], ["O", 0.1728, 0.318, 0.6355], ["La", 0.5942, 0.1548, 0.6633], ["O", 0.8986, 0.6409, 0.6989], ["O", 0.6163, 0.8831, 0.8346], ["O", 0.6856, 0.4401, 0.9037], ["La", 0.6761, 0.4788, 0.7228], ["O", 0.9552, 0.4857, 0.6355], ["O", 0.4346, 0.7233, 0.7181], ["In", 0.0011, 0.8432, 0.937], ["O", 0.1279, 0.6171, 0.6885], ["O", 0.5823, 0.5819, 0.866], ["O", 0.0639, 0.5981, 0.7913], ["O", 0.7738, 0.6834, 0.8127], ["O", 0.7806, 0.4328, 0.8473], ["La", 0.2103, 0.4315, 0.876], ["O", 0.0923, 0.0172, 0.7015], ["In", 0.9885, 0.3111, 0.937], ["La", 0.5117, 0.1892, 0.9316], ["O", 0.3508, 0.4143, 0.9107], ["O", 0.234, 0.3786, 0.6925], ["O", 0.1584, 0.8269, 0.6391], ["O", 0.0607, 0.4361, 0.8364], ["O", 0.4766, 0.969, 0.6357], ["In", 0.6638, 0.6635, 0.662], ["O", 0.5234, 0.511, 0.6905], ["O", 0.0297, 0.2245, 0.7854], ["O", 0.5039, 0.0106, 0.961], ["O", 0.764, 0.8068, 0.7014], ["O", 0.7243, 0.2003, 0.796], ["In", 0.1721, 0.2035, 0.8131], ["O", 0.9509, 0.8878, 0.8935], ["O", 0.82, 0.1767, 0.6392], ["O", 0.1658, 0.8294, 0.9593], ["O", 0.8324, 0.6749, 0.9597], ["In", 0.4301, 0.3608, 0.778], ["La", 0.0598, 0.3925, 0.6662], ["In", 0.9911, 0.6559, 0.6598], ["O", 0.2932, 0.1159, 0.907], ["In", 0.117, 0.4376, 0.7904], ["O", 0.0265, 0.0006, 0.826], ["La", 0.0492, 0.1737, 0.7348], ["In", 0.0493, 0.5923, 0.7308], ["La", 0.3481, 0.7756, 0.7651], ["La", 0.8311, 0.6504, 0.8692], ["In", 0.6423, 0.8719, 0.7261]]}, "definitions": "The barrier for holes is the channel's valence edge less the insulator's, and that for electrons is the insulator's conduction edge less the channel's. By our own rule, the glass's valence edge passes over one filled level for every 20 anions, which in oxides usually puts it 0.2 to 0.7 eV under the highest, and with nitrogen can put it further. Its conduction edge passes over up to as many empty levels that are spread over fewer than ten atoms.", "run_times": ["r²SCAN and HSE06 on the channel's crystal (4 atoms): 11 s on 16 vCPUs (Intel Xeon).", "melt, quench and vibrations of the glass with PET-MAD, 6 runs (100 atoms): 862 to 1,964 s each on 4 vCPUs (AMD EPYC, Intel Xeon).", "r²SCAN relaxation of the glass in the DFT code, 6 runs (100 atoms): 172 to 938 s each on 16 vCPUs (AMD EPYC, Intel Xeon).", "levels of the glass in the DFT code, once with HSE06 and twice with dielectric-dependent PBE0, 6 runs (100 atoms): 306 to 519 s each on 16 vCPUs (AMD EPYC, Intel Xeon).", "melt and quench of the insulator on the channel with PET-MAD, 10 runs (282 atoms): 583 to 1,349 s each on 16 vCPUs (AMD EPYC, Intel Xeon).", "r²SCAN relaxation of the stack in the DFT code, 10 runs (372 atoms): 438 to 1,055 s each on 16 vCPUs (AMD EPYC, Intel Xeon)."]}